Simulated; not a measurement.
{"fragment": "cyclo[C(C)CHCHC(CC)CHCH]", "formula": "C9H4", "face": "Ru(0001)", "about": "Part of a network of reactions for the thermal atomic layer deposition of Ru on itself. The slab was cut from the crystal at rev-vdW-DF2's lattice (a = 2.711, c = 4.276 Å), and is 6.4 Å thick, with its lowest 50% of atoms held. In rev-vdW-DF2's tests of this slab with Cl, CO and an adatom, a finer k-mesh than the energies' moved an energy of adsorption by up to 0.01 eV (0.5%), a wider cell (where the site was the same) by 0.01 eV (0.6%), and more held layers by 0.07 eV (3.3%), where the percentages are of those energies' mean size.", "method": "Plane-wave PAW DFT. rev-vdW-DF2 made the structures and vibrations, from starts that learned potentials proposed, and r²SCAN+rVV10, optB88-vdW and RPBE are single points on those structures. optB88-vdW is close kin to rev-vdW-DF2, so their agreement shows little, and RPBE has no dispersion, so it binds large fragments too weakly. A star marks what is adsorbed. Each fragment is alone in its cell on a clean face, where a film that grows is crowded and rough. Energies are electronic, with no zero-point energy unless they say so. The slab is Ru64, with its lowest 32 atoms held, in a cell of 1.02 nm² by 22.5 Å, with a dipole correction. Its k-mesh is 2×2 shifted for structures and 3×3 shifted for energies, which are extrapolated from a Gaussian smearing of 0.2 eV. Each energy had a search for lower electronic states. rev-vdW-DF2's also tested for a magnet, and the other methods have spin only where it found one. Free molecules and solids were relaxed in rev-vdW-DF2 too, in cells and meshes of their own, and each method has one cutoff for them and the slab. Atoms count as bonded within 1.22 times the sum of their covalent radii plus 0.1 Å, and hollows of different stacking aren't told apart. Wavenumbers are with the slab held still, so by the reduced mass the stretch of a bond to one of its atoms is too low, by up to about half where that atom is much the lighter.", "search": "The learned potential PET-MAD relaxed 112 starts, which were made by docking it at random sites. It then tried 96 changes to the lowest. Another learned potential relaxed 144 more starts. DFT relaxed 3 of the proposed structures.", "known_errors": ["Against 9 binding energies of H, O and small molecules on Ru, Rh and Ir, derived from measurements, the mean absolute error was 0.33 eV (29% of the mean size) in rev-vdW-DF2, 0.49 (43%) in r²SCAN+rVV10, 0.33 (29%) in optB88-vdW and 0.29 (25%) in RPBE. In rev-vdW-DF2, all of them were too strong. RPBE's error is mostly that of NH₃ and two alkanes, which it binds too weakly or not at all. In rev-vdW-DF2, 7 differences between them of over 0.2 eV (0.61 on average) were 25% off, and 100% had the right sign. So rev-vdW-DF2 missed our pass mark (0.2 eV and 25%, with differences under 50% off and 85% right in sign). Trends between faces are barely tested. No measured case had a halogen, a precursor or a large ligand, or was on Mo or a compound.", "A random 75 early fragments were searched again, about three times as hard and from another seed. In rev-vdW-DF2 that found a state over 0.1 eV lower (3% of a mean formation energy) in 6 of them, by at most 0.8 eV. The larger ones among them had had about 50 to 65 starts on PET-MAD, where later ones have 112."], "first_starts_that_became_something_else_on_PET-MAD": {"[C][C][C]1[CH][CH][C]2[C][CH]2[CH]1*": 2, "[C][C][C]1[CH][CH]2[C]([C])[CH]2[CH]1*": 1, "cyclo[C(CC)CHCHCCCHCH]*": 1, "cyclo[C(C)CH(C)CHC(C)CHCH]*": 1, "others": 1}, "formation_energy_eV": {"reaction": "9 CH4(g) → cyclo[C(C)CHCHC(CC)CHCH]* + 16 H2(g)", "rev-vdW-DF2": 8.95, "r²SCAN+rVV10": 10.06, "optB88-vdW": 9.28, "RPBE": 12.27, "range": "3.32 eV, 33% of their mean size (1.11 eV without RPBE)", "signs": "agree"}, "in_rev-vdW-DF2": {"bonded": "C to 3 Ru (×3); C to 1 Ru (×6)", "bonds_to_the_slab_Å": {"C1–Ru(s)": [2.01, 2.17, 2.18], "C2–Ru(s)": [2.19, 2.26, 2.44], "C3–Ru(s)": [2.24], "C4–Ru(s)": [2.25], "C6–Ru(s)": [2.27], "C8–Ru(s)": [2.19], "C9–Ru(s)": [2.02, 2.05, 2.07], "C10–Ru(s)": [2.24], "C12–Ru(s)": [2.26]}, "own_bonds_Å": {"C1–C2": 1.36, "C2–C3": 1.46, "C3–C4": 1.44, "C4–C6": 1.47, "C6–C8": 1.45, "C8–C9": 1.46, "C8–C10": 1.47, "C3–C12": 1.48, "C10–C12": 1.42}, "bader_charge_e": -1.46, "bader_charges_e": {"C1": -0.4, "C2": -0.35, "C3": -0.02, "C4": -0.1, "C6": -0.11, "C8": -0.04, "C9": -0.51, "C10": -0.1, "C12": -0.1}, "work_function_eV": {"clean": 5.3, "with_it": 4.59}, "d_band_centre_of_the_bonded_atoms_when_clean_eV": -1.46, "largest_move_of_a_slab_atom_Å": 0.15, "wavenumbers_cm-1": "150 176 220 313 316 325 337 412 433 472 485 507 512 527 556 588 624 687 760 777 796 810 830 938 990 1039 1090 1156 1206 1246 1304 1338 1369 1403 1457 3060 3063 3070 3073", "poses_and_their_eV_above_it_on_the_structures_mesh": [["C to 3 Ru (×3); C to 1 Ru (×6)", 0.0], ["C to 3 Ru (×3); C to 1 Ru (×6)", 0.46], ["C to 3 Ru (×2); C to 2 Ru (×2); C to 1 Ru (×3)", 0.76]], "structure_Å": "C1 0.00 0.00 1.47; C2 0.03 1.35 1.68; C3 -0.59 2.59 2.12; C4 0.15 3.83 2.22; H5 1.18 3.81 2.57; C6 -0.56 5.11 2.19; H7 -0.03 6.01 2.52; C8 -2.00 5.16 2.06; C9 -2.65 6.24 1.32; C10 -2.74 3.89 2.22; H11 -3.76 3.96 2.60; C12 -2.06 2.65 2.24; H13 -2.56 1.76 2.61; Ru(s) 0.03 -1.48 0.11; Ru(s) -1.34 0.80 -0.03; Ru(s) 1.50 0.84 0.13; Ru(s) 0.10 3.18 0.07; Ru(s) -1.20 5.48 0.04; Ru(s) -4.07 5.51 0.04; Ru(s) -2.59 7.88 0.14; Ru(s) -2.67 3.14 0.11"}, "run_times": ["a search for a fragment's poses with the learned potential PET-MAD (77 atoms): 442 s on 16 vCPUs (AMD EPYC).", "relaxations with a learned potential, and not DFT (77 atoms): 30 s on one shared H100.", "rev-vdW-DF2 relaxation of a slab, 4 runs (64 to 77 atoms): 29 to 77 s each on 16 vCPUs (AMD EPYC).", "rev-vdW-DF2 single point on a slab, with a search for lower electronic states, 3 runs (64 to 77 atoms): 16 to 398 s each on 16 vCPUs (AMD EPYC, Intel Xeon).", "r²SCAN+rVV10 single point on a slab, with a search for lower electronic states, 2 runs (64 to 77 atoms): 130 to 162 s each on 16 vCPUs (AMD EPYC).", "optB88-vdW single point on a slab, with a search for lower electronic states, 2 runs (64 to 77 atoms): 32 to 63 s each on 16 vCPUs (AMD EPYC).", "RPBE single point on a slab, with a search for lower electronic states, 2 runs (64 to 77 atoms): 24 to 42 s each on 16 vCPUs (AMD EPYC).", "rev-vdW-DF2 force constants of an adsorbate by finite differences in the DFT code, 3 runs (77 atoms): 305 to 443 s each on 16 vCPUs (AMD EPYC)."]}